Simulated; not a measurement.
{"formula": "Ti6AuIn", "space_group": "Pm-3", "property": "magnetic ground state among collinear orders", "method": {"name": "r²SCAN", "program": "dft", "known_error": "On metals with no moment on V to Ni or in an f shell in our tests, it told rightly whether a magnet has a net moment or is an antiferromagnet in 4 of 7, gave moments to 7 of 18 that have no magnetic order, and made weak magnets' moments several times too large. Its competing phases and elements may have used one too. Put on one zero, their energies agreed within 0.13 meV per atom in nine of ten, but about one magnetic run in fifty ended in another state."}, "notes": ["The moments are spins alone, and a site's is that within a sphere whose radius is about 0.4 of its atom's shortest bond.", "The values with spin–orbit coupling rest on a further run, with no atom moved and the spins started along c. All the others leave it out."], "caution": "Some of these results are doubtful; see the notes after them.", "structure": {"cell": {"a": 5.16}, "sites": [["Ti", "6f", 0.2437, 0, 0.5], ["Au", "1a", 0, 0, 0], ["In", "1b", 0.5, 0.5, 0.5]], "relaxed_in": "r²SCAN", "starting_structure": "a calculated one from the Open Quantum Materials Database"}, "values": {"magnetic_order": "antiferromagnetic", "kind_of_order_is_decided_in_this_method": true, "net_moment_μB_per_formula_unit": 0.0, "site_moments_μB": {"Ti": [0.46, -0.46, 0.2, -0.2, 0.0]}, "with_spin_orbit": {"sizes_of_spin_moments_μB": {"Ti": {"from": 0.0, "to": 0.44}}}, "without_it_on_the_same_k_points": {"sizes_of_spin_moments_μB": {"Ti": {"from": 0.0, "to": 0.44}}}, "list_of_orders": [{"order": "the ground state's order (spins opposed in half of the Ti–Ti pairs at 2.51 Å and half at 2.64 Å)", "energy_meV_per_magnetic_atom": -9.8}, {"order": "spins opposed in none of the Ti–Ti pairs at 2.51 Å and all at 2.64 Å (0.3 μB on Ti)", "energy_meV_per_magnetic_atom": -5.3}, {"order": "parallel spins (0.1 μB on Ti)", "energy_meV_per_magnetic_atom": 0}, {"order": "no moments", "energy_meV_per_magnetic_atom": 3.2}]}, "ground_state": {"method": "r²SCAN", "program": "dft", "energy_above_hull_meV_per_atom": 14}, "notes_on_the_results": {"notes": ["By their coarse meshes of k-points, the list's energies can be several meV off.", "Spins are parallel out to 2.52 Å, and opposed in all of the Ti–Ti pairs at 2.64 Å. That leaves out the Ti atoms with smaller moments. The spins form (110) layers 1.9 Å apart, two up and two down. DFT often gives a metal weak moments that the real one lacks, so this one's may not be real.", "This is the lowest state found from ten collinear starts. The list's distances and energies, per magnetic atom, are from rougher runs with fewer k-points, on the structure relaxed from parallel spins. With the two compared states relaxed and with the full k-points, this state lies 10.0 meV per magnetic atom below parallel spins. The atoms that count as magnetic here are 1/3 of the Ti.", "In its magnetic order, a distortion strains the crystal by up to 0.3%, which is averaged out in the structure that is given."]}}